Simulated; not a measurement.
{"series": "added Br, on bare Ir(100)", "what_changes": "the coverage", "about": "These values are gathered from the members' own records, and the series may have further members that aren't given here. A pair of members is compared in the methods that have both. The methods disagree on it if two put it in opposite orders, each by more than any stated margin, and it's otherwise too close to tell if one is within that margin. Signs are counted likewise. A percentage is null where the mean size is within the margin. Agreement between methods doesn't show that they're right.", "quantities": [{"quantity": "the mean energy of 1/2 Br₂(g) → Br(surface), in eV", "methods_and_checks": ["r²SCAN+rVV10, on the lowest structures that a search on learned potentials and DFT's relaxations found. A mean or a change counts from the starting surface. RPBE and rev-vdW-DF2 are single points on the r²SCAN+rVV10 structures and lattice, and of those only rev-vdW-DF2 has dispersion. The cell keeps the untreated lattice, so a modified layer can be strained. Energies have no zero-point, thermal or spin–orbit terms, and none is a barrier. Against measurements, r²SCAN+rVV10 overbound atoms on metals by a mean 12% of their bonds (28% for halogens), where RPBE erred by 5%, and its shifts of levels were off by 38%. Both missed our marks."], "members": [{"member": "0.9 per nm², or 1/16 for each (1×1) cell of the unreconstructed face", "note": "The added atoms lie on the surface, and break none of its back bonds.", "r²SCAN+rVV10": -2.35, "RPBE": -1.47, "rev-vdW-DF2": -2.03}, {"member": "3.4 per nm², or 1/4 for each (1×1) cell of the unreconstructed face", "note": "The added atoms lie on the surface, and break none of its back bonds.", "r²SCAN+rVV10": -2.3, "RPBE": -1.48, "rev-vdW-DF2": -2.01}, {"member": "6.8 per nm², or 1/2 for each (1×1) cell of the unreconstructed face", "note": "The added atoms lie on the surface, and break none of its back bonds.", "r²SCAN+rVV10": -2.22, "RPBE": -1.39, "rev-vdW-DF2": -1.95}, {"member": "10.2 per nm², or 3/4 for each (1×1) cell of the unreconstructed face", "note": "The added atoms lie on the surface, and break none of its back bonds.", "r²SCAN+rVV10": -1.65, "RPBE": -0.81, "rev-vdW-DF2": -1.45}, {"member": "13.6 per nm², or 1 for each (1×1) cell of the unreconstructed face", "note": "Back bonds broken in the cell: 16. Added atoms that lie beneath a neighbour: 5. Atoms other than H, N, O, S and halogens that lie over 1.2 Å from the starting places that they best match: 2 Ir (up to 6.8 Å; 2 lifted by over 1.5 Å, and at most 3.7). New bonds among the surface's own atoms: 1 Ir–Ir.", "r²SCAN+rVV10": -1.35, "RPBE": -0.63, "rev-vdW-DF2": -1.16}], "agreement": {"margin": 0.03, "all methods": {"on_each_member's_sign": {"agree": 5, "disagree": 0}, "on_each_pair's_order": {"agree": 9, "disagree": 0, "too_close_to_tell": 1}}, "RPBE against r²SCAN+rVV10": {"on_each_member's_sign": {"agree": 5, "disagree": 0}, "on_each_pair's_order": {"agree": 9, "disagree": 0, "too_close_to_tell": 1}, "mean_difference": 0.818, "mean_absolute_difference_as_percent_of_the_mean_size": 41.4, "mean_absolute_difference_in_changes_between_members_as_percent_of_their_mean_size": 12.8}, "rev-vdW-DF2 against r²SCAN+rVV10": {"on_each_member's_sign": {"agree": 5, "disagree": 0}, "on_each_pair's_order": {"agree": 9, "disagree": 0, "too_close_to_tell": 1}, "mean_difference": 0.254, "mean_absolute_difference_as_percent_of_the_mean_size": 12.9, "mean_absolute_difference_in_changes_between_members_as_percent_of_their_mean_size": 13.2}}}, {"quantity": "the change of the work function, in eV", "methods_and_checks": [{"for": ["0.9 per nm², or 1/16 for each (1×1) cell of the unreconstructed face", "3.4 per nm², or 1/4 for each (1×1) cell of the unreconstructed face", "6.8 per nm², or 1/2 for each (1×1) cell of the unreconstructed face", "10.2 per nm², or 3/4 for each (1×1) cell of the unreconstructed face"], "about": "r²SCAN+rVV10, on the lowest structures that a search on learned potentials and DFT's relaxations found. A mean or a change counts from the starting surface. RPBE and rev-vdW-DF2 are single points on the r²SCAN+rVV10 structures and lattice, and of those only rev-vdW-DF2 has dispersion. The cell keeps the untreated lattice, so a modified layer can be strained. Energies have no zero-point, thermal or spin–orbit terms, and none is a barrier. Against measurements, r²SCAN+rVV10 overbound atoms on metals by a mean 12% of their bonds (28% for halogens), where RPBE erred by 5%, and its shifts of levels were off by 38%. Both missed our marks."}, {"for": ["13.6 per nm², or 1 for each (1×1) cell of the unreconstructed face"], "about": "r²SCAN+rVV10, on the lowest structures that a search on learned potentials and DFT's relaxations found. A mean or a change counts from the starting surface. RPBE and rev-vdW-DF2 are single points on the r²SCAN+rVV10 structures and lattice, and of those only rev-vdW-DF2 has dispersion. The cell keeps the untreated lattice, so a modified layer can be strained. Energies have no zero-point, thermal or spin–orbit terms, and none is a barrier. Against measurements, r²SCAN+rVV10 overbound atoms on metals by a mean 12% of their bonds (28% for halogens), where RPBE erred by 5%, and its shifts of levels were off by 38%. Both missed our marks. A rebuilt layer's shift of levels depends on the structure that its search ended in, which all the methods share. In 76 such layers a second search moved it by a mean 22% (0.24 eV) in r²SCAN+rVV10, and by up to 2 eV, with a change of sign. It moved 78 plain overlayers' shifts by a mean 4%, and seven of those by 0.05 to 0.5 eV."}], "members": [{"member": "0.9 per nm², or 1/16 for each (1×1) cell of the unreconstructed face", "r²SCAN+rVV10": -0.32, "RPBE": -0.3, "rev-vdW-DF2": -0.32}, {"member": "3.4 per nm², or 1/4 for each (1×1) cell of the unreconstructed face", "r²SCAN+rVV10": -0.65, "RPBE": -0.62, "rev-vdW-DF2": -0.69}, {"member": "6.8 per nm², or 1/2 for each (1×1) cell of the unreconstructed face", "r²SCAN+rVV10": -0.65, "RPBE": -0.62, "rev-vdW-DF2": -0.72}, {"member": "10.2 per nm², or 3/4 for each (1×1) cell of the unreconstructed face", "r²SCAN+rVV10": -0.37, "RPBE": -0.39, "rev-vdW-DF2": -0.5}, {"member": "13.6 per nm², or 1 for each (1×1) cell of the unreconstructed face", "r²SCAN+rVV10": 0.34, "RPBE": 0.3, "rev-vdW-DF2": 0.15}], "agreement": {"margin": 0.03, "all methods": {"on_each_member's_sign": {"agree": 5, "disagree": 0}, "on_each_pair's_order": {"agree": 9, "disagree": 0, "too_close_to_tell": 1}}, "RPBE against r²SCAN+rVV10": {"on_each_member's_sign": {"agree": 5, "disagree": 0}, "on_each_pair's_order": {"agree": 9, "disagree": 0, "too_close_to_tell": 1}, "mean_difference": 0.004, "mean_absolute_difference_as_percent_of_the_mean_size": 6.0, "mean_absolute_difference_in_changes_between_members_as_percent_of_their_mean_size": 8.2}, "rev-vdW-DF2 against r²SCAN+rVV10": {"on_each_member's_sign": {"agree": 5, "disagree": 0}, "on_each_pair's_order": {"agree": 9, "disagree": 0, "too_close_to_tell": 1}, "mean_difference": -0.086, "mean_absolute_difference_as_percent_of_the_mean_size": 18.5, "mean_absolute_difference_in_changes_between_members_as_percent_of_their_mean_size": 20.3}}}, {"quantity": "the energy to take off Ir(g), in eV", "methods_and_checks": ["r²SCAN+rVV10. Each value is one local removal from the lowest structure that a search found, with ligands from within 5 Å. What stays behind was only relaxed, so a value is an upper bound, and can jump by several eV between members with the atom that was within reach and how well its hole heals. All the methods share those structures, so their agreement doesn't make such a jump a trend in etching. None has been checked against a measurement. RPBE and rev-vdW-DF2 are single points on the r²SCAN+rVV10 structures and lattice, and of those only rev-vdW-DF2 has dispersion. The cell keeps the untreated lattice, so a modified layer can be strained. Energies have no zero-point, thermal or spin–orbit terms, and none is a barrier."], "members": [{"member": "0.9 per nm², or 1/16 for each (1×1) cell of the unreconstructed face", "note": "Bonds cut: 8 Ir–Ir and 1 Ir–Br.", "r²SCAN+rVV10": 7.92, "RPBE": 6.66, "rev-vdW-DF2": 8.03}, {"member": "3.4 per nm², or 1/4 for each (1×1) cell of the unreconstructed face", "note": "Bonds cut: 8 Ir–Ir and 1 Ir–Br.", "r²SCAN+rVV10": 7.79, "RPBE": 6.49, "rev-vdW-DF2": 7.9}, {"member": "6.8 per nm², or 1/2 for each (1×1) cell of the unreconstructed face", "note": "Bonds cut: 8 Ir–Ir and 1 Ir–Br.", "r²SCAN+rVV10": 7.97, "RPBE": 6.76, "rev-vdW-DF2": 8.09}], "agreement": {"margin": 0.03, "all methods": {"on_each_member's_sign": {"agree": 3, "disagree": 0}, "on_each_pair's_order": {"agree": 3, "disagree": 0}}, "RPBE against r²SCAN+rVV10": {"on_each_member's_sign": {"agree": 3, "disagree": 0}, "on_each_pair's_order": {"agree": 3, "disagree": 0}, "mean_difference": -1.26, "mean_absolute_difference_as_percent_of_the_mean_size": 15.9, "mean_absolute_difference_in_changes_between_members_as_percent_of_their_mean_size": 50.0}, "rev-vdW-DF2 against r²SCAN+rVV10": {"on_each_member's_sign": {"agree": 3, "disagree": 0}, "on_each_pair's_order": {"agree": 3, "disagree": 0}, "mean_difference": 0.113, "mean_absolute_difference_as_percent_of_the_mean_size": 1.4, "mean_absolute_difference_in_changes_between_members_as_percent_of_their_mean_size": 5.6}}}, {"quantity": "the energy to take off IrBr₃(g), in eV", "methods_and_checks": ["r²SCAN+rVV10. Each value is one local removal from the lowest structure that a search found, with ligands from within 5 Å. What stays behind was only relaxed, so a value is an upper bound, and can jump by several eV between members with the atom that was within reach and how well its hole heals. All the methods share those structures, so their agreement doesn't make such a jump a trend in etching. None has been checked against a measurement. RPBE and rev-vdW-DF2 are single points on the r²SCAN+rVV10 structures and lattice, and of those only rev-vdW-DF2 has dispersion. The cell keeps the untreated lattice, so a modified layer can be strained. Energies have no zero-point, thermal or spin–orbit terms, and none is a barrier."], "members": [{"member": "3.4 per nm², or 1/4 for each (1×1) cell of the unreconstructed face", "note": "Bonds cut: 8 Ir–Ir and 6 Ir–Br. It had none of its 3 ligands, and took 3 from other atoms. With the rest in its lowest known form it would be 8.30 eV in r²SCAN+rVV10.", "r²SCAN+rVV10": 8.65, "RPBE": 5.76, "rev-vdW-DF2": 8.04}, {"member": "6.8 per nm², or 1/2 for each (1×1) cell of the unreconstructed face", "note": "Bonds cut: 8 Ir–Ir and 5 Ir–Br. It had 1 of its 3 ligands, and took 2 from other atoms.", "r²SCAN+rVV10": 8.43, "RPBE": 5.22, "rev-vdW-DF2": 7.85}, {"member": "10.2 per nm², or 3/4 for each (1×1) cell of the unreconstructed face", "note": "Bonds cut: 8 Ir–Ir and 4 Ir–Br. It had 1 of its 3 ligands, and took 2 from other atoms.", "r²SCAN+rVV10": 3.42, "RPBE": 0.23, "rev-vdW-DF2": 3.42}, {"member": "13.6 per nm², or 1 for each (1×1) cell of the unreconstructed face", "note": "Bonds cut: 1 Ir–Ir and 7 Ir–Br. It had 3 of its 3 ligands, but by the net change it left 1 of those behind, and took 1 from other atoms. With the rest in its lowest known form it would be 2.96 eV in r²SCAN+rVV10.", "r²SCAN+rVV10": 3.32, "RPBE": 0.55, "rev-vdW-DF2": 3.09}], "agreement": {"margin": 0.03, "all methods": {"on_each_member's_sign": {"agree": 4, "disagree": 0}, "on_each_pair's_order": {"agree": 5, "disagree": 1}}, "RPBE against r²SCAN+rVV10": {"on_each_member's_sign": {"agree": 4, "disagree": 0}, "on_each_pair's_order": {"agree": 5, "disagree": 1}, "mean_difference": -3.02, "mean_absolute_difference_as_percent_of_the_mean_size": 50.6, "mean_absolute_difference_in_changes_between_members_as_percent_of_their_mean_size": 7.7}, "rev-vdW-DF2 against r²SCAN+rVV10": {"on_each_member's_sign": {"agree": 4, "disagree": 0}, "on_each_pair's_order": {"agree": 6, "disagree": 0}, "mean_difference": -0.355, "mean_absolute_difference_as_percent_of_the_mean_size": 6.0, "mean_absolute_difference_in_changes_between_members_as_percent_of_their_mean_size": 10.4}}}, {"quantity": "the energy to take off IrBr(g), in eV", "methods_and_checks": ["r²SCAN+rVV10. Each value is one local removal from the lowest structure that a search found, with ligands from within 5 Å. What stays behind was only relaxed, so a value is an upper bound, and can jump by several eV between members with the atom that was within reach and how well its hole heals. All the methods share those structures, so their agreement doesn't make such a jump a trend in etching. None has been checked against a measurement. RPBE and rev-vdW-DF2 are single points on the r²SCAN+rVV10 structures and lattice, and of those only rev-vdW-DF2 has dispersion. The cell keeps the untreated lattice, so a modified layer can be strained. Energies have no zero-point, thermal or spin–orbit terms, and none is a barrier."], "members": [{"member": "10.2 per nm², or 3/4 for each (1×1) cell of the unreconstructed face", "note": "Bonds cut: 8 Ir–Ir and 1 Ir–Br. It had 1 of its 1 ligand already.", "r²SCAN+rVV10": 6.77, "RPBE": 4.56, "rev-vdW-DF2": 6.73}, {"member": "13.6 per nm², or 1 for each (1×1) cell of the unreconstructed face", "note": "Bonds cut: 1 Ir–Ir and 5 Ir–Br. It had 1 of its 1 ligand already.", "r²SCAN+rVV10": 5.92, "RPBE": 4.48, "rev-vdW-DF2": 5.73}], "agreement": {"margin": 0.03, "all methods": {"on_each_member's_sign": {"agree": 2, "disagree": 0}, "on_each_pair's_order": {"agree": 1, "disagree": 0}}, "RPBE against r²SCAN+rVV10": {"on_each_member's_sign": {"agree": 2, "disagree": 0}, "on_each_pair's_order": {"agree": 1, "disagree": 0}, "mean_difference": -1.82, "mean_absolute_difference_as_percent_of_the_mean_size": 28.8, "mean_absolute_difference_in_changes_between_members_as_percent_of_their_mean_size": 90.6}, "rev-vdW-DF2 against r²SCAN+rVV10": {"on_each_member's_sign": {"agree": 2, "disagree": 0}, "on_each_pair's_order": {"agree": 1, "disagree": 0}, "mean_difference": -0.115, "mean_absolute_difference_as_percent_of_the_mean_size": 1.8, "mean_absolute_difference_in_changes_between_members_as_percent_of_their_mean_size": 17.6}}}]}